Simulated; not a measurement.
{"formula": "V2Co3Ga", "space_group": "Cmmm", "property": "magnetic ground state among collinear orders", "method": {"name": "r²SCAN", "program": "dft", "known_error": "On metals of V to Ni other than oxides and halides in our tests, it told rightly whether a magnet has a net moment or is an antiferromagnet in 82 of 96, made strong magnets' net moments 14% too large on average, and gave moments to 13 of 22 that have no magnetic order. Its competing phases and elements may have used any of our builds. Put on one zero, their energies agreed within 0.13 meV per atom in nine of ten, but about one magnetic run in fifty ended in another state."}, "notes": ["The moments are spins alone, and a site's is that within a sphere whose radius is about 0.4 of its atom's shortest bond.", "A label such as Co1 counts that element's sites, in the structure's order.", "r²SCAN puts the magnetic metals Cr, Fe and Co too low in energy beside many of their compounds, so one that has been made can seem unstable, most of all where that element is among its competing phases.", "Plain r²SCAN's moments in the antiferromagnetic metals that we tested were about right where the measured ones are large, but 1 to 2 μB too high where those are about 2 μB or less. Plain r²SCAN also gives moments, small or large, to many metals that have no magnetic order."], "caution": "Some of these results are doubtful; see the notes after them.", "structure": {"cell": {"a": 4.111, "b": 12.053, "c": 2.904}, "sites": [["V", "4i", 0, 0.3357, 0], ["Co", "2c", 0.5, 0, 0.5], ["Co", "4j", 0, 0.1748, 0.5], ["Ga", "2a", 0, 0, 0]], "relaxed_in": "r²SCAN", "starting_structure": "a calculated one from the Alexandria database"}, "values": {"magnetic_order": "antiferromagnetic", "kind_of_order_is_decided_in_this_method": false, "net_moment_μB_per_formula_unit": 0.0, "site_moments_μB": {"V": [0.41, -0.41], "Co1": [1.15, -1.15], "Co2": [1.48, -1.48]}, "list_of_orders": [{"order": "parallel spins", "energy_meV_per_magnetic_atom": 0}, {"order": "the ground state's order (spins opposed in all of the Co2–V pairs at 2.45 Å, none of the Co1–V pairs at 2.47 Å, all of the Co2–Co2 pairs at 2.79 Å and none of the Co1–Co1 pairs at 2.89 Å)", "energy_meV_per_magnetic_atom": 5.9}, {"order": "spins opposed in all of the Co2–Co2 pairs at 2.79 Å and all of the Co1–Co1 pairs at 2.89 Å (no moment on V)", "energy_meV_per_magnetic_atom": 45}]}, "ground_state": {"method": "r²SCAN", "program": "dft", "energy_above_hull_meV_per_atom": 66}, "notes_on_the_results": {"notes": ["By their coarse meshes of k-points, the list's energies can be several meV off.", "The magnetic order is undecided, since the lowest states are too close to rank with confidence. One of them has a net moment of 4.0 μB per formula unit, and the values are for another. Spins are opposed in all of the Co2–Co2 pairs at 2.74 Å and in none of the Co1–Co1 pairs at 2.90 Å. The spins form (010) layers 1.8 to 2.1 Å apart, three up and three down.", "This is the lowest state found from 16 collinear starts. The list's distances and energies, per Co, are from rougher runs with fewer k-points, on the structure relaxed from parallel spins. With the two compared states relaxed and with the full k-points, this state lies 3.5 meV per Co below parallel spins. The list leaves out further states, from +57 up."]}}